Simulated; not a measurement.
{"formula": "Cr3GeN", "space_group": "Cmcm", "property": "relaxed structure and formation energy", "method": {"name": "r²SCAN", "program": "dft", "known_error": "On magnetic metals in our tests, it missed measured formation enthalpies by 0.08 eV per atom and volumes by 2% on average. Its competing phases and elements may have used any of our builds. Put on one zero, their energies agreed within 0.13 meV per atom in nine of ten, but about one magnetic run in fifty ended in another state."}, "notes": ["A learned potential took the relaxation's first steps, and DFT finished it. No distortion of lower symmetry was looked for, except any that an order of spins or orbitals brings, so the crystal may be unstable against one.", "The hull is built from a list of measured and predicted phases of these elements, in the same method. Most of those were relaxed by a learned potential and then loosely by DFT, which in a few left the potential's cell as it was.", "In our tests the cohesive energies of 22 transition metals missed by 0.4 eV per atom on average, and a compound carries its elements' errors in proportion.", "The states at the Fermi level are averaged over about 0.1 eV.", "A label such as Cr1 counts that element's sites, in the structure's order.", "r²SCAN can give a metal moments that are too large, or that the real one lacks, and can choose the wrong order.", "r²SCAN puts the magnetic metals Cr, Fe and Co too low in energy beside many of their compounds, so this crystal's energy above the hull may be too high."], "values": {"formation_energy_eV_per_atom": -0.334, "energy_above_hull_meV_per_atom": 17, "cohesive_energy_eV_per_atom": 4.16, "band_gap_eV": 0.0, "states_at_fermi_level_per_eV_per_atom": 0.61, "unenhanced_sommerfeld_coefficient_mJ_per_K2_per_mol_of_atoms": 1.43, "density_g_per_cm3": 6.55, "volume_Å3_per_atom": 12.3, "magnetic_order": "antiferromagnetic", "kind_of_order_is_decided_in_this_method": true, "net_moment_μB_per_formula_unit": 0.0, "dimensions_of_bonding": 3, "is_polar": false, "nearest_neighbours_Å": {"Cr–N": 2.0, "Cr–Ge": 2.59}, "neighbours": {"Cr1": "2 N at 2.00 Å (160° apart), 3 Ge (2 at 2.63 and 1 at 3.08 Å) and 10 Cr (4 at 2.77, 4 at 2.94 and 2 at 2.96 Å)", "Cr2": "2 N at 2.04 Å (93° apart), 3 Ge (2 at 2.59 and 1 at 2.61 Å) and 9 Cr at 2.77 to 3.04 Å", "Ge": "9 Cr (8 at 2.59 to 2.63 and 1 at 3.08 Å) and 2 Ge at 2.96 Å", "N": "6 Cr (2 at 2.00 and 4 at 2.04 Å) [NCr₆ octahedron, angles 87 to 93°]"}, "lowest_mixture_of_other_formulas": [{"formula": "Cr5Ge3", "space_group": "I4/mcm", "share_of_atoms": 0.533, "formation_energy_eV_per_atom": -0.012, "structure_is_from": "the Materials Project"}, {"formula": "CrN", "space_group": "Fm-3m", "share_of_atoms": 0.4, "formation_energy_eV_per_atom": -0.862, "structure_is_from": "the Materials Project"}, {"formula": "Cr", "share_of_atoms": 0.067}], "energy_above_that_mixture_meV_per_atom": 17}, "measured": ["Measured on Cr3GeN (P-421m): volume 11.59 Å³/atom (diffraction)."], "structure": {"cell": {"a": 2.964, "b": 10.514, "c": 7.896}, "sites": [["Cr", "4c", 0, 0.0331, 0.25], ["Cr", "8f", 0, 0.3712, 0.0456], ["Ge", "4c", 0, 0.7398, 0.25], ["N", "4a", 0, 0, 0]], "relaxed_in": "r²SCAN", "before_relaxation": {"source": "a calculated one from the Open Quantum Materials Database", "space_group": "Cmcm", "cell": {"a": 2.883, "b": 10.382, "c": 7.626}, "sites": [["Cr", "4c", 0, 0.032, 0.25], ["Cr", "8f", 0, 0.3756, 0.041], ["Ge", "4c", 0, 0.7426, 0.25], ["N", "4a", 0, 0, 0]]}}, "notes_on_the_results": {"notes": ["The formation energy is relative to antiferromagnetic bcc Cr, diamond Ge and N₂ molecules.", "Another structure of this formula, a measured one (COD 1534296) in space group P-42_1m, lies 17 meV per atom above the crystal."]}, "run_times": {"relaxation_and_ground_state": ["The learned potential PET-OMat, first guess at the structure, which DFT may not use (10 atoms): 8 s on 4 vCPUs (Intel Xeon).", "r²SCAN single point (10 atoms, 96 k-points, spin-polarised): 2.3 min on 4 vCPUs (AMD EPYC).", "r²SCAN relaxation, 6 runs (spin-polarised): from 15 s (20 atoms, 168 k-points, 8 steps) to 98 s (20 atoms, 400 k-points, 6 steps) on 16 vCPUs, summing to 3.6 min.", "r²SCAN single point, 8 runs (10 atoms, 432 k-points, light settings): from 13 s to 40 s (spin-polarised) on 4 vCPUs (AMD EPYC), summing to 3.5 min.", "r²SCAN single point, 19 runs (spin-polarised): from 8 s (20 atoms, 216 k-points, light settings) to 25 s (20 atoms, 400 k-points) on 16 vCPUs, summing to 4.2 min.", "r²SCAN single point with band energies (20 atoms, 400 k-points, bands at 192 k-points, spin-polarised): 36 s on 16 vCPUs (AMD EPYC).", "Together these used 2.6 vCPU-hours."]}}